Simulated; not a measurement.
{"series": "Ions by the loss of H from GeH₄₋ₙFₙ, in the gas", "what_changes": "the number of H ligands that F replaces, n", "about": "These values are gathered from the members' own records, and the series may have further members that aren't given here. A pair of members is compared in the methods that have both. The methods disagree on it if two put it in opposite orders, each by more than any stated margin, and it's otherwise too close to tell if one is within that margin. Signs are counted likewise. A percentage is null where the mean size is within the margin. Agreement between methods doesn't show that they're right.", "quantities": [{"quantity": "the threshold at 0 K of dissociative attachment, with the electron on what is lost, in eV", "methods_and_checks": ["A threshold is the least energy that an electron has to bring for the parts at rest, with no barrier or resonance calculated, and a negative one means that the step gives out energy. Single points in PySCF, in a triple-zeta basis with diffuse functions (quadruple zeta for CCSD(T)), on ωB97X-D3(BJ) structures, with a shared spin–orbit shift and, unless the value is vertical, zero-point energy. A member may never have been made. Each ion has the lowest form that any start reached. Other isomers weren't searched for, and may lie lower. Thresholds of attachment aren't checked against measurements."], "members": [{"member": "e⁻ + GeH4 → GeH3 + H⁻", "ωB97M-V": 2.79, "PBE0-D3(BJ)": 2.88, "r²SCAN-D4": 2.8, "B2GP-PLYP-D3(BJ)": 3.01, "CCSD(T)": 2.88}, {"member": "e⁻ + GeH3F → GeH2F + H⁻", "ωB97M-V": 2.77, "PBE0-D3(BJ)": 2.85, "r²SCAN-D4": 2.77, "B2GP-PLYP-D3(BJ)": 3.01, "CCSD(T)": 2.91}, {"member": "e⁻ + GeH2F2 → GeHF2 + H⁻", "ωB97M-V": 2.73, "PBE0-D3(BJ)": 2.81, "r²SCAN-D4": 2.71, "B2GP-PLYP-D3(BJ)": 2.98, "CCSD(T)": 2.9}, {"member": "e⁻ + GeHF3 → GeF3 + H⁻", "ωB97M-V": 2.8, "PBE0-D3(BJ)": 2.89, "r²SCAN-D4": 2.78, "B2GP-PLYP-D3(BJ)": 3.07, "CCSD(T)": 3.0}], "agreement": {"margin": 0.05, "all methods": {"on_each_member's_sign": {"agree": 4, "disagree": 0}, "on_each_pair's_order": {"agree": 1, "disagree": 0, "too_close_to_tell": 5}}, "PBE0-D3(BJ) against ωB97M-V": {"on_each_member's_sign": {"agree": 4, "disagree": 0}, "on_each_pair's_order": {"agree": 2, "disagree": 0, "too_close_to_tell": 4}, "mean_difference": 0.085, "mean_absolute_difference_as_percent_of_the_mean_size": 3.1, "mean_absolute_difference_in_changes_between_members_as_percent_of_their_mean_size": null}, "r²SCAN-D4 against ωB97M-V": {"on_each_member's_sign": {"agree": 4, "disagree": 0}, "on_each_pair's_order": {"agree": 2, "disagree": 0, "too_close_to_tell": 4}, "mean_difference": -0.0075, "mean_absolute_difference_as_percent_of_the_mean_size": 0.5, "mean_absolute_difference_in_changes_between_members_as_percent_of_their_mean_size": null}, "B2GP-PLYP-D3(BJ) against ωB97M-V": {"on_each_member's_sign": {"agree": 4, "disagree": 0}, "on_each_pair's_order": {"agree": 1, "disagree": 0, "too_close_to_tell": 5}, "mean_difference": 0.245, "mean_absolute_difference_as_percent_of_the_mean_size": 8.8, "mean_absolute_difference_in_changes_between_members_as_percent_of_their_mean_size": null}, "CCSD(T) against ωB97M-V": {"on_each_member's_sign": {"agree": 4, "disagree": 0}, "on_each_pair's_order": {"agree": 1, "disagree": 0, "too_close_to_tell": 5}, "mean_difference": 0.15, "mean_absolute_difference_as_percent_of_the_mean_size": 5.4, "mean_absolute_difference_in_changes_between_members_as_percent_of_their_mean_size": null}}}, {"quantity": "the threshold at 0 K of dissociative ionisation, in eV", "methods_and_checks": ["A threshold is the least energy that an electron has to bring for the parts at rest, with no barrier or resonance calculated, and a negative one means that the step gives out energy. Single points in PySCF, in a triple-zeta basis with diffuse functions (quadruple zeta for CCSD(T)), on ωB97X-D3(BJ) structures, with a shared spin–orbit shift and, unless the value is vertical, zero-point energy. A member may never have been made. Each ion has the lowest form that any start reached. Other isomers weren't searched for, and may lie lower. The check that follows covers only the members that are marked as within it. On 16 measured thresholds of dissociative ionisation (of halomethanes, three hydrides and three carbonyls), ωB97M-V is off by a mean of 0.25 eV (2.1%), which passes the limit of 3% that was set beforehand, as do its trends."], "members": [{"member": "e⁻ + GeH4 → GeH3⁺ + H + 2 e⁻", "ωB97M-V": 11.45, "PBE0-D3(BJ)": 11.47, "r²SCAN-D4": 11.63, "B2GP-PLYP-D3(BJ)": 11.42, "CCSD(T)": 11.58}, {"member": "e⁻ + GeH3F → GeH2F⁺ + H + 2 e⁻", "ωB97M-V": 11.75, "PBE0-D3(BJ)": 11.73, "r²SCAN-D4": 11.84, "B2GP-PLYP-D3(BJ)": 11.73, "CCSD(T)": 11.86}, {"member": "e⁻ + GeH2F2 → GeHF2⁺ + H + 2 e⁻", "ωB97M-V": 12.45, "PBE0-D3(BJ)": 12.42, "r²SCAN-D4": 12.48, "B2GP-PLYP-D3(BJ)": 12.44, "CCSD(T)": 12.54}, {"member": "e⁻ + GeHF3 → GeF3⁺ + H + 2 e⁻", "ωB97M-V": 13.69, "PBE0-D3(BJ)": 13.62, "r²SCAN-D4": 13.66, "B2GP-PLYP-D3(BJ)": 13.66, "CCSD(T)": 13.75}], "agreement": {"margin": 0.05, "all methods": {"on_each_member's_sign": {"agree": 4, "disagree": 0}, "on_each_pair's_order": {"agree": 6, "disagree": 0}}, "PBE0-D3(BJ) against ωB97M-V": {"on_each_member's_sign": {"agree": 4, "disagree": 0}, "on_each_pair's_order": {"agree": 6, "disagree": 0}, "mean_difference": -0.025, "mean_absolute_difference_as_percent_of_the_mean_size": 0.3, "mean_absolute_difference_in_changes_between_members_as_percent_of_their_mean_size": 3.8}, "r²SCAN-D4 against ωB97M-V": {"on_each_member's_sign": {"agree": 4, "disagree": 0}, "on_each_pair's_order": {"agree": 6, "disagree": 0}, "mean_difference": 0.0675, "mean_absolute_difference_as_percent_of_the_mean_size": 0.7, "mean_absolute_difference_in_changes_between_members_as_percent_of_their_mean_size": 9.3}, "B2GP-PLYP-D3(BJ) against ωB97M-V": {"on_each_member's_sign": {"agree": 4, "disagree": 0}, "on_each_pair's_order": {"agree": 6, "disagree": 0}, "mean_difference": -0.0225, "mean_absolute_difference_as_percent_of_the_mean_size": 0.2, "mean_absolute_difference_in_changes_between_members_as_percent_of_their_mean_size": 0.9}, "CCSD(T) against ωB97M-V": {"on_each_member's_sign": {"agree": 4, "disagree": 0}, "on_each_pair's_order": {"agree": 6, "disagree": 0}, "mean_difference": 0.0975, "mean_absolute_difference_as_percent_of_the_mean_size": 0.8, "mean_absolute_difference_in_changes_between_members_as_percent_of_their_mean_size": 3.1}}}, {"quantity": "the threshold at 0 K of dissociative attachment, with the electron on what remains, in eV", "methods_and_checks": ["A threshold is the least energy that an electron has to bring for the parts at rest, with no barrier or resonance calculated, and a negative one means that the step gives out energy. Single points in PySCF, in a triple-zeta basis with diffuse functions (quadruple zeta for CCSD(T)), on ωB97X-D3(BJ) structures, with a shared spin–orbit shift and, unless the value is vertical, zero-point energy. A member may never have been made. Each ion has the lowest form that any start reached. Other isomers weren't searched for, and may lie lower. Thresholds of attachment aren't checked against measurements."], "members": [{"member": "e⁻ + GeH4 → GeH3⁻ + H", "ωB97M-V": 1.92, "PBE0-D3(BJ)": 1.88, "r²SCAN-D4": 1.9, "B2GP-PLYP-D3(BJ)": 2.0, "CCSD(T)": 2.0}, {"member": "e⁻ + GeH3F → GeH2F⁻ + H", "ωB97M-V": 1.48, "PBE0-D3(BJ)": 1.47, "r²SCAN-D4": 1.49, "B2GP-PLYP-D3(BJ)": 1.56, "CCSD(T)": 1.6}, {"member": "e⁻ + GeH2F2 → GeHF2⁻ + H", "ωB97M-V": 0.83, "PBE0-D3(BJ)": 0.85, "r²SCAN-D4": 0.88, "B2GP-PLYP-D3(BJ)": 0.92, "CCSD(T)": 0.99}, {"member": "e⁻ + GeHF3 → GeF3⁻ + H", "ωB97M-V": -0.24, "PBE0-D3(BJ)": -0.19, "r²SCAN-D4": -0.15, "B2GP-PLYP-D3(BJ)": -0.15, "CCSD(T)": -0.04}], "agreement": {"margin": 0.05, "all methods": {"on_each_member's_sign": {"agree": 3, "disagree": 0, "too_close_to_tell": 1}, "on_each_pair's_order": {"agree": 6, "disagree": 0}}, "PBE0-D3(BJ) against ωB97M-V": {"on_each_member's_sign": {"agree": 4, "disagree": 0}, "on_each_pair's_order": {"agree": 6, "disagree": 0}, "mean_difference": 0.005, "mean_absolute_difference_as_percent_of_the_mean_size": 2.7, "mean_absolute_difference_in_changes_between_members_as_percent_of_their_mean_size": 4.2}, "r²SCAN-D4 against ωB97M-V": {"on_each_member's_sign": {"agree": 4, "disagree": 0}, "on_each_pair's_order": {"agree": 6, "disagree": 0}, "mean_difference": 0.0325, "mean_absolute_difference_as_percent_of_the_mean_size": 3.8, "mean_absolute_difference_in_changes_between_members_as_percent_of_their_mean_size": 5.2}, "B2GP-PLYP-D3(BJ) against ωB97M-V": {"on_each_member's_sign": {"agree": 4, "disagree": 0}, "on_each_pair's_order": {"agree": 6, "disagree": 0}, "mean_difference": 0.085, "mean_absolute_difference_as_percent_of_the_mean_size": 7.6, "mean_absolute_difference_in_changes_between_members_as_percent_of_their_mean_size": 0.6}, "CCSD(T) against ωB97M-V": {"on_each_member's_sign": {"agree": 3, "disagree": 0, "too_close_to_tell": 1}, "on_each_pair's_order": {"agree": 6, "disagree": 0}, "mean_difference": 0.14, "mean_absolute_difference_as_percent_of_the_mean_size": 12.5, "mean_absolute_difference_in_changes_between_members_as_percent_of_their_mean_size": 5.6}}}]}